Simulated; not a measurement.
{"formula": "SbB2O4F", "space_group": "P3_2", "property": "surface energy and band edges", "of": {"face": "(1 0 -1 0)", "terminations": ["O, with SbF at 1.02 Å beneath it as cut", "F, with O at 0.74 Å and SbB at 1.12 Å beneath it as cut"]}, "method": {"name": "r²SCAN on a slab, with HSE06 for the band edges that are marked so", "program": "dft", "known_error": "In our tests on ten faces, ionisation energies were on average 0.4 eV off in HSE06 and 0.8 in r²SCAN, and up to 1.1 and 1.7 too low (MgO), and seven faces' affinities 0.3 and 0.4 eV off on average, and up to 0.9 and 1.2; the surface energy is untested."}, "notes": ["The band edges are the crystal's own, and leave out the face's states in the gap, which either side may hold.", "The cut isn't flat, but goes round some atoms.", "The cut breaks 9.3 Sb–O (2.05 to 2.51 Å) bonds per nm², for the two new faces together.", "The slab's two sides differ, so its energy and stress are their means, and any pair of numbers is in the order of the terminations.", "The slab is bare and stoichiometric. A learned potential (PET-OMat) chose its cut and starting positions, from which r²SCAN relaxed it, with its middle held. A reconstruction may have been missed.", "The remaining notes are on the crystal's structure and ground state.", "The gap in r²SCAN is typically 20 to 30% too narrow, by our tests.", "With spin–orbit coupling a gap in r²SCAN is usually too narrow, so it needn't be nearer the real one than the gap without."], "caution": "Some of these results are doubtful; see the notes after them.", "values": {"mean_surface_energy_J_per_m2": 0.59, "ionisation_energy_eV": [7.43, 8.0], "electron_affinity_eV": [2.61, 3.19], "ionisation_energy_hse06_eV": [8.01, 8.58], "electron_affinity_hse06_eV": [2.33, 2.91], "filled_surface_states_above_valence_top_eV": 0.46, "empty_surface_states_below_conduction_bottom_eV": 1.62, "mean_tensile_surface_stress_averaged_over_directions_N_per_m": 1.2, "outer_atoms_move_out_from_slab_middle_A": [{"O": -0.79}, {"F": -0.02}]}, "structure": {"cell": {"a": 6.771, "c": 6.382}, "sites": [["Sb", "3a", 0.0338, 0.2754, 0], ["B", "3a", 0.0331, 0.3039, 0.4401], ["B", "3a", 0.5434, 0.3077, 0.993], ["O", "3a", 0.0711, 0.9003, 0.6349], ["O", "3a", 0.3132, 0.1435, 0.9247], ["O", "3a", 0.4546, 0.0521, 0.6129], ["O", "3a", 0.5547, 0.2884, 0.2202], ["F", "3a", 0.2252, 0.4737, 0.5441]], "relaxed_in": "r²SCAN", "starting_structure": "a guess, made by putting other elements into another crystal's structure, and relaxing or resizing it with learned potentials", "slab": {"atoms": 72, "thickness_A": 17.6, "surface_cell": {"a": 6.38, "b": 6.77, "gamma": 90.0}}}, "ground_state": {"method": "r²SCAN", "program": "dft", "energy_above_hull_meV_per_atom": 8, "magnetic_order": "none"}, "notes_on_the_results": {"notes": ["Relaxing moves F atoms by up to 3.8 Å, so the values are of a face that has rearranged, and may no longer end as it was cut.", "The surface energy isn't converged with thickness: a thinner slab gives 0.67 J/m².", "The surface stress isn't converged with thickness: a thinner slab gives 0.8 N/m.", "The values leave out spin–orbit coupling, which takes the crystal's gap from 4.82 to 4.68 eV, and can move both band edges.", "Another cut of this face, which the learned potential puts about as low or lower, wasn't calculated to the end or failed a check."]}, "run_times": {"this_property": ["The learned potential PET-OMat, first guess at the structure, which DFT may not use (24 atoms): 10 s on 4 vCPUs (AMD EPYC).", "The learned potential PET-OMat, screening and relaxations of candidate slabs, 5 runs: from 2.8 min (at most 128 atoms, 1 face) to 12 min (at most 128 atoms, 12 faces) on 16 vCPUs (AMD EPYC), summing to 28 min.", "r²SCAN single point, 17 runs: from 12 s (96 atoms, 4 k-points, cell with vacuum) to 7.4 min (120 atoms, 48 k-points, cell with vacuum) on 16 vCPUs, summing to 32 min.", "r²SCAN single point, 5 runs: from 15 s (24 atoms, 36 k-points) to 43 s (48 atoms, 4 k-points, cell with vacuum) on 4 vCPUs (Intel Xeon), summing to 2.8 min.", "r²SCAN relaxation in a fixed cell, 4 runs (cell with vacuum): from 35 s (48 atoms, 9 k-points, 6 steps) to 3.9 min (144 atoms, 6 k-points, 8 steps) on 16 vCPUs (Intel Xeon), summing to 8.7 min.", "r²SCAN single point with band energies, 2 runs (cell with vacuum): 2.0 min (72 atoms, 12 k-points, bands at 20 k-points) and 5.4 min (144 atoms, 8 k-points, bands at 17 k-points) on 16 vCPUs (Intel Xeon).", "r²SCAN single point with band energies, 2 runs (24 atoms, bands at 1 k-point): 11 s (3×3×3 k-mesh) and 12 s (36 k-points) on 4 vCPUs (Intel Xeon).", "HSE06 single point with band energies (24 atoms, 3×3×3 k-mesh, bands at 3 k-points): 15 s on 16 vCPUs (AMD EPYC).", "HSE06 single point, 2 runs (4 k-points, cell with vacuum): 67 s (96 atoms) and 68 s (48 atoms) on 16 vCPUs.", "Together these used 21 vCPU-hours.", "These runs were for 5 cuts of its faces together."]}}